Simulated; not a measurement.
{"series": "V on Ga's site in different crystals, at a charge of 0, as a scatterer of heat", "what_changes": "the host, in order of its own conductivity", "about": "These values are gathered from the members' own records, and the series may have further members that aren't given here. A pair of members is compared in the methods that have both. The methods disagree on it if two put it in opposite orders, each by more than any stated margin, and it's otherwise too close to tell if one is within that margin. Signs are counted likewise. A percentage is null where the mean size is within the margin. Agreement between methods doesn't show that they're right.", "quantities": [{"quantity": "the thermal resistivity that 1e20 defects per cm³ add at 300 K, in m K/kW", "methods_and_checks": ["Each value is from VASP's force constants in that method, our T-matrix for one defect, and phono3py's Boltzmann equation, with our own sum over the three lowest branches. HSE06 and PBEsol take part of their force constants from r²SCAN, so the three aren't independent. Scattering by free carriers is left out, and for dopants that give them the measured added resistivity is typically four times r²SCAN's. For other impurities r²SCAN's is typically off by a factor of 1.6, either way. Both missed our pass mark of 1.5. Defects nearly always lower the conductivity, so the tally of signs says little here."], "members": [{"member": "β-Ga2O3", "note": "It's at 4i (0.3412, 0, 0.1853).", "r²SCAN": 1.08, "PBEsol": 1.35}, {"member": "GaAs", "r²SCAN": 5.81, "HSE06": 5.79, "PBEsol": 8.11}, {"member": "GaP", "r²SCAN": 5.36, "HSE06": 5.38, "PBEsol": 6.87}], "agreement": {"all methods": {"on_each_member's_sign": {"agree": 3, "disagree": 0}, "on_each_pair's_order": {"agree": 3, "disagree": 0}}, "PBEsol against r²SCAN": {"on_each_member's_sign": {"agree": 3, "disagree": 0}, "on_each_pair's_order": {"agree": 3, "disagree": 0}, "mean_difference": 1.36, "mean_absolute_difference_as_percent_of_the_mean_size": 33.3, "mean_absolute_difference_in_changes_between_members_as_percent_of_their_mean_size": 42.9}, "HSE06 against r²SCAN": {"on_each_member's_sign": {"agree": 2, "disagree": 0}, "on_each_pair's_order": {"agree": 1, "disagree": 0}, "mean_difference": 0.0, "mean_absolute_difference_as_percent_of_the_mean_size": 0.4, "mean_absolute_difference_in_changes_between_members_as_percent_of_their_mean_size": 8.9}}}, {"quantity": "the fall in the conductivity, as a mean over directions, at 300 K with 1e20 defects per cm³, in per cent", "methods_and_checks": ["Each value is from VASP's force constants in that method, our T-matrix for one defect, and phono3py's Boltzmann equation, with our own sum over the three lowest branches. HSE06 and PBEsol take part of their force constants from r²SCAN, so the three aren't independent. Scattering by free carriers is left out, and for dopants that give them the measured added resistivity is typically four times r²SCAN's. For other impurities r²SCAN's is typically off by a factor of 1.6, either way. Both missed our pass mark of 1.5. Defects nearly always lower the conductivity, so the tally of signs says little here."], "members": [{"member": "β-Ga2O3", "note": "It's at 4i (0.3412, 0, 0.1853).", "r²SCAN": 2.0, "PBEsol": 2.3}, {"member": "GaAs", "r²SCAN": 20.0, "HSE06": 21.4, "PBEsol": 23.0}, {"member": "GaP", "r²SCAN": 35.5, "HSE06": 37.8, "PBEsol": 40.3}], "agreement": {"margin": 1.0, "all methods": {"on_each_member's_sign": {"agree": 3, "disagree": 0}, "on_each_pair's_order": {"agree": 3, "disagree": 0}}, "PBEsol against r²SCAN": {"on_each_member's_sign": {"agree": 3, "disagree": 0}, "on_each_pair's_order": {"agree": 3, "disagree": 0}, "mean_difference": 2.7, "mean_absolute_difference_as_percent_of_the_mean_size": 14.1, "mean_absolute_difference_in_changes_between_members_as_percent_of_their_mean_size": 13.4}, "HSE06 against r²SCAN": {"on_each_member's_sign": {"agree": 2, "disagree": 0}, "on_each_pair's_order": {"agree": 1, "disagree": 0}, "mean_difference": 1.85, "mean_absolute_difference_as_percent_of_the_mean_size": 6.7, "mean_absolute_difference_in_changes_between_members_as_percent_of_their_mean_size": 5.8}}}, {"quantity": "the guest's mean stiffness against being moved alone, as a change in per cent from that of the atom that it replaces", "methods_and_checks": ["Each value is from VASP's force constants in that method, our T-matrix for one defect, and phono3py's Boltzmann equation, with our own sum over the three lowest branches. HSE06 and PBEsol take part of their force constants from r²SCAN, so the three aren't independent. Scattering by free carriers is left out, and for dopants that give them the measured added resistivity is typically four times r²SCAN's. For other impurities r²SCAN's is typically off by a factor of 1.6, either way. Both missed our pass mark of 1.5."], "members": [{"member": "β-Ga2O3", "note": "It's at 4i (0.3412, 0, 0.1853).", "r²SCAN": 20.0, "PBEsol": 26.0}, {"member": "GaAs", "r²SCAN": 23.0, "HSE06": 17.0, "PBEsol": 27.0}, {"member": "GaP", "r²SCAN": 21.0, "HSE06": 16.0, "PBEsol": 27.0}], "agreement": {"margin": 2.0, "all methods": {"on_each_member's_sign": {"agree": 3, "disagree": 0}, "on_each_pair's_order": {"agree": 0, "disagree": 0, "too_close_to_tell": 3}}, "PBEsol against r²SCAN": {"on_each_member's_sign": {"agree": 3, "disagree": 0}, "on_each_pair's_order": {"agree": 0, "disagree": 0, "too_close_to_tell": 3}, "mean_difference": 5.33, "mean_absolute_difference_as_percent_of_the_mean_size": 25.0, "mean_absolute_difference_in_changes_between_members_as_percent_of_their_mean_size": null}, "HSE06 against r²SCAN": {"on_each_member's_sign": {"agree": 2, "disagree": 0}, "on_each_pair's_order": {"agree": 0, "disagree": 0, "too_close_to_tell": 1}, "mean_difference": -5.5, "mean_absolute_difference_as_percent_of_the_mean_size": 25.0, "mean_absolute_difference_in_changes_between_members_as_percent_of_their_mean_size": null}}}]}